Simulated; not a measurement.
{"formula": "HfS2", "space_group": "R-3m", "property": "point defect", "of": {"defect": "interstitial S"}, "method": {"name": "r²SCAN+rVV10 supercell at one k-point, searched from several starting structures in PBEsol, corrected for its size, and set against HSE06's band edges", "program": "VASP 6.6.1, with our DFT code for the band edges and the permittivity, and pydefect 0.10.1 for the correction", "known_error": "This sort of defect wasn't checked systematically, but donors' levels deeper than 0.1 eV were 0.4 eV from measured ones on average, and anion vacancies' 0.6 eV; formation energies were 0.5 eV off for Schottky and Frenkel pairs, nearly all in halides, and a like calculation of neutral oxygen vacancies was 0.8 eV off."}, "notes": ["Charges from 0 to −2 were calculated, in a supercell of 48 atoms whose images lie 10.3 Å apart. There, at one mean-value k-point, away from Γ, VASP relaxed eleven defect structures with PBEsol, and then, with r²SCAN+rVV10, the best at each charge that the defect held. A relaxation stops, often at its first step in the second functional, once it is predicted to gain under 4 meV more in the first or 8 meV in the second, and that gain is counted. One that runs out of steps may have up to 50 meV left. The size correction (after Kumagai and Oba) uses a static permittivity of 5 to 36 by axis.", "Only the nearest neighbours are listed, so longer bonds may be left out.", "The remaining notes are on the crystal's structure and ground state.", "The gap in r²SCAN+rVV10 is typically 20 to 30% too narrow, by our tests."], "caution": "Some of these results are doubtful; see the notes after them.", "structure": {"cell": {"a": 3.633, "c": 18.021}, "sites": [["Hf", "3a", 0, 0, 0], ["S", "6c", 0, 0, 0.2536]], "relaxed_in": "r²SCAN+rVV10", "starting_structure": "a calculated one from the Alexandria database"}, "values": {"host_band_gap_eV": 1.78, "stable_charges": [0], "further_charges_may_be_stable": true, "transition_levels": [], "formation_energy_with_fermi_level_at_valence_band_top_eV": {"0": 1.4, "-2": 5.01}, "formation_energy_with_fermi_level_in_mid_gap_eV": 1.4, "growth_for_these_energies": {"favours_the_defect": "most", "chemical_potentials_from_elements_at_0_K_eV": {"S": -0.17}, "in_equilibrium_with": ["solid HfS₃ from the Materials Project"]}, "opposite_growth": {"chemical_potentials_from_elements_at_0_K_eV": {"S": -1.81}, "in_equilibrium_with": ["solid Hf₅S₈ (structure by analogy)"], "adds_to_formation_energy_eV": 1.64}}, "ground_state": {"method": "r²SCAN+rVV10", "program": "our DFT code", "energy_above_hull_meV_per_atom": 7, "magnetic_order": "none"}, "notes_on_the_results": {"notes": ["Aligned by the mean electrostatic potential, HSE06's valence-band top lies 0.31 eV below r²SCAN+rVV10's, and its conduction-band bottom 0.18 eV above r²SCAN+rVV10's, whose gap is 1.28 eV with the supercell's settings. These values leave out spin–orbit coupling, which hardly changes the ground state's gap. Unless it is said below, a deep level stays put while those edges move, so its depth changes by that edge's shift.", "The defect is neutral at every Fermi level, with no level in the gap. No negative state was found to be stable in the gap (though the crossing (0/−2) lies only 0.03 eV inside the conduction band).", "At a charge of 0, it has 1 S at 2.07 Å and 1 Hf at 2.53 Å, and one S atom has moved 1.2 Å away from it.", "At a charge of −2 it or the atoms near it can rearrange, but the best such structure that was found misses being stable by 0.06 eV where it comes nearest: it has 3 Hf at 2.52 Å and 3 S at 2.65 Å.", "From its element at 0 K, whatever else that would form, it costs 0.18 eV less.", "No run was made at a positive charge, since the search stops where PBEsol shows no level of the defect's own for more holes, so such a state isn't ruled out. Not every starting structure settled in the search for a distortion that traps a hole at a charge of −2, so a lower state at a charge of −1 may have been missed.", "These further numbers aren't settled. At a charge of −1 the search for a trapped hole found one that is bound by 1.16 eV, but only 21% of it lies on its leading atom. The distortion that traps the hole costs 0.57 eV, so that its light would peak at 0.04 eV.", "The remaining notes are on the crystal's structure and ground state.", "The crystal lies 7 meV per atom above another structure of this formula, in space group P-3m1."]}, "run_times": {"this_property": ["Our DFT code, r²SCAN single point, 2 runs (3 atoms): 3 s (196 k-points) and 4 s (500 k-points) on 4 vCPUs (AMD EPYC).", "Our DFT code, r²SCAN single point with band energies, 3 runs (3 atoms): from 5 s (196 k-points, bands at 16 k-points) to 6 s (196 k-points, bands at 99 k-points) on 4 vCPUs (AMD EPYC), summing to 16 s.", "Our DFT code, HSE06 single point with band energies (3 atoms, 256 k-points, bands at 3 k-points): 31 s on 16 vCPUs (AMD EPYC).", "Our DFT code, r²SCAN DFPT Γ-point phonons, permittivity and Born charges with their ground state (3 atoms, 242 k-points, further k-points of its own for the field's response): 21 s on 4 vCPUs (AMD EPYC).", "pydefect, finite-size charge corrections, 10 runs: 2 to 4 s each on 4 vCPUs, summing to 25 s.", "Its runs, timed or not, include those on the perfect crystal, and any on an element, but not those behind its hull of competing phases."]}}